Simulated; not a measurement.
{"formula": "LaV2Ge2", "space_group": "I4/mmm", "property": "magnetic ordering temperature, exchange couplings and magnons", "method": {"name": "r²SCAN linear response, with a classical Monte Carlo", "program": "The DFT code and UppASD 6.0.2"}, "notes": ["The spins are turned slightly, with all the electrons free to relax, and the energy is mapped on E = −Σ J e·e over pairs of unit vectors, so a positive J favours parallel spins.", "The response is on a k-mesh of 864 points, with 62 empty bands and a smearing of 0.1 eV.", "The model leaves out anisotropy, which can hold a collinear order against a small gain.", "The Curie–Weiss temperature is much rougher than an ordering temperature, and can have the wrong sign where couplings compete.", "A coupling's neighbours are the number of such pairs that an atom of its first site has, on average."], "caution": "Some of these results are doubtful; see the notes after them.", "structure": {"cell": {"a": 4.073, "c": 11.693}, "sites": [["La", "2a", 0, 0, 0], ["V", "4d", 0, 0.5, 0.25], ["Ge", "4e", 0, 0, 0.3843]], "relaxed_in": "r²SCAN", "starting_structure": "a calculated one from the Alexandria database"}, "values": {"neel_temperature_K": null, "mean_field_temperature_K": null, "curie_weiss_temperature_K": -1460, "model_keeps_the_order": false, "magnon_bandwidth_meV": null, "mean_spins_with_what_they_induce_μB": {"V": 1.36}, "chief_couplings": [{"pair": "V–V", "distance_Å": 2.88, "neighbours": 4, "spins": "opposed", "J_meV": -68.1}, {"pair": "V–V", "distance_Å": 4.07, "neighbours": 4, "spins": "parallel", "J_meV": -32.4}, {"pair": "V–V", "distance_Å": 5.76, "neighbours": 4, "spins": "parallel", "J_meV": 11.0}, {"pair": "V–V", "distance_Å": 5.85, "neighbours": 2, "spins": "opposed", "J_meV": 3.7}, {"pair": "V–V", "distance_Å": 6.44, "neighbours": 8, "spins": "opposed", "J_meV": 3.4}, {"pair": "V–V", "distance_Å": 7.13, "neighbours": 4, "spins": "opposed", "J_meV": -3.2}, {"pair": "V–V", "distance_Å": 7.13, "neighbours": 4, "spins": "opposed", "J_meV": -1.8}, {"pair": "V–V", "distance_Å": 8.64, "neighbours": 4, "spins": "opposed", "J_meV": -4.2}]}, "ground_state": {"method": "r²SCAN", "program": "dft", "energy_above_hull_meV_per_atom": 51, "magnetic_order": "antiferromagnetic"}, "notes_on_the_results": {"notes": ["With all its spins parallel, the crystal lies 58 meV per spin above this order in r²SCAN, which is far less than in the model. So its spins don't follow the model, and none of these values can be relied on.", "In this calculation it is a metal.", "All of one atom's couplings add up to: V +172 meV. In such a sum each counts as positive where it favours this order. The model fades them out between 7 and 14 Å, and each sum is of the faded ones, though the chief couplings are given whole. In the model, parallel spins lie 274 meV per spin above this order, with the structure held.", "Cooled in UppASD, the model ends in another collinear order, 20 meV per spin below this order. That gain is 18.5% of the cooled state's energy. In that state the V–V pairs at 2.88 Å that are opposed in this order have a mean cosine of 0.00, and the V–V pairs at 4.07 Å that are parallel in this order have a mean cosine of −1.00.", "In a classical Monte Carlo (UppASD) the cooled state orders at 420 K, against 817 K in mean field. Since that state isn't the collinear order that was calculated, neither of its temperatures is given as a value. Couplings from small turns may not hold so far from the calculated order, so they suggest only that turning some spins would lower it.", "The remaining notes are on the crystal's structure and ground state.", "Only some starts reach its moments, and DFT often gives such a metal moments that the real one lacks, so this one's may not be real."]}, "run_times": {"this_property": ["r²SCAN single point (5 atoms, 147 k-points, spin-polarised, light settings): 12 s on 4 vCPUs (Intel Xeon).", "r²SCAN single point with exchange couplings (5 atoms, 864 k-points, spin-polarised): 5.3 min on 16 vCPUs (Intel Xeon).", "UppASD, classical Heisenberg Monte Carlo temperature scan with the model's ground state (2 spins and 232 couplings per cell, supercells of some thousands of spins): 45 s on 16 vCPUs (AMD EPYC).", "Together these used 98 vCPU-minutes."]}}